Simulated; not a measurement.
{"formula": "MnSb2", "space_group": "Pnnm", "property": "altermagnetism and spin splitting", "method": {"name": "r²SCAN", "program": "dft", "known_error": "Its classing of a given order agreed with a second analysis for all 137 antiferromagnets in our tests, so it is as sure as the calculated order and structure."}, "notes": ["These values belong to the calculated collinear order, which may well not be the real one, and another order would have others.", "The values leave out spin–orbit coupling.", "The remaining notes are on the crystal's structure and ground state.", "r²SCAN can give a metal moments that are too large, or that the real one lacks, and can choose the wrong order.", "r²SCAN's large moments on Mn made several metals' volumes over 5% too large in our tests."], "caution": "The crystal's structure or ground state is in some doubt; see the notes after the results.", "values": {"is_altermagnet": false, "largest_spin_moment_within_a_sphere_μB": 3.55, "best_other_order_less_best_altermagnet_meV_per_magnetic_atom": -87}, "measured": ["Measured: ordered moment 2.7 μB (for Mn, 4 K, powder neutron diffraction)."], "structure": {"cell": {"a": 5.67, "b": 6.761, "c": 3.805}, "sites": [["Mn", "2a", 0, 0, 0], ["Sb", "4g", 0.1945, 0.3669, 0]], "relaxed_in": "r²SCAN", "starting_structure": "a calculated one, made by putting other elements into a structure from the Materials Project or the Crystallography Open Database and relaxing it with the learned potential PET-OMat"}, "ground_state": {"method": "r²SCAN", "program": "dft", "energy_above_hull_meV_per_atom": 48, "magnetic_order": "antiferromagnetic"}, "notes_on_the_results": {"notes": ["In the calculated order, spins are parallel out to 3.81 Å, and opposed in half of the Mn–Mn pairs at 4.80 Å and in all at 5.67 Å. The real crystal's pattern can be another.", "It isn't an altermagnet, since a translation takes one spin's atoms to the other's, which makes the two spins' bands the same at every k-point. Of the orders that were searched, the best altermagnet lies 87 meV per Mn higher. That compares the best order of each sort on the structure and k-points of the search's rougher runs, and so leaves out what each gains by relaxing.", "The remaining notes are on the crystal's structure and ground state.", "The crystal's relaxation moved far from the starting structure.", "Another structure of this formula, one built by analogy in space group Pnnm too, with much the same sites, lies 13 meV per atom below the crystal.", "A non-collinear magnetic order, of which none was calculated, is likely to be lower."]}}